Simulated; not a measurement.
{"formula": "Sr8PtAg2", "space_group": "C2/m", "property": "orbital make-up of the electronic states", "method": {"name": "r²SCAN, with Löwdin's projections of the states", "program": "our DFT code", "known_error": "In our tests on 61 crystals, our DFT code and VASP agreed within 0.05 eV on a centre and 1 point on a share nine times in ten, but another choice of orbitals often changes a share by 10 to 60% of itself, and typically moves a centre by 0.1 eV, or by 0.3 for an early metal's d and 0.7 for a metal's p."}, "notes": ["Our DFT code projects the states on free atoms' orbitals, made orthogonal by Löwdin's method, and our own script averages over energy, so counts and shares are approximate.", "A shell's centre is the mean energy of the middle 80% of its filled states, over all its element's atoms, and its marks are the means around their 10% and 90% points. Its count includes its share of the bonds, so a formally empty shell has one too.", "Energies are from the Fermi level, and states are counted down to −12 eV. A shell may have gaps between its marks, so its centre is a mean and needn't be a level. Weight in a distant band can pull a mark far out, and the centre too.", "Densities of states are of both spins, and are converged to about 5%, except beside narrow peaks and in dips. Those at the Fermi level are averaged over about 0.1 eV, so beside a steep edge they take in its tail.", "The rest of the states lies in shells that aren't named, such as most elements' outer s, or in no orbital, as between the atoms. Most metals' empty p shells aren't projected on, so their neighbours' counts and shares take in part of that weight.", "The empty d shell of Sr is projected on for the shares, and not for the counts.", "The d shell of Sr is wide enough to take in part of the neighbours' states, so its weight at the Fermi level can be too high.", "These states are calculated without spin–orbit coupling, which would split Pt 5d."], "structure": {"cell": {"a": 13.667, "b": 9.877, "c": 7.441, "beta": 108.04}, "sites": [["Sr", "4i", 0.1317, 0, 0.751], ["Sr", "4i", 0.4182, 0, 0.2215], ["Sr", "8j", 0.1421, 0.203, 0.2456], ["Pt", "2a", 0, 0, 0], ["Ag", "4i", 0.3182, 0, 0.5645]], "relaxed_in": "r²SCAN", "starting_structure": "a calculated one from the Alexandria database"}, "values": {"filled_shells": {"Pt 5d": {"electrons_per_atom": 9.6, "centre_eV": -3.18, "lower_mark_eV": -3.3, "upper_mark_eV": -3.0}, "Ag 4d": {"electrons_per_atom": 9.9, "centre_eV": -5.09, "lower_mark_eV": -5.2, "upper_mark_eV": -5.0}}, "states_at_the_fermi_level_per_eV_per_atom": 0.74, "mean_states_per_eV_per_atom_in_ranges_from_the_fermi_level": {"−1.5 to 0 eV": 0.59, "−0.3 to 0 eV": 0.6, "0 to 0.3 eV": 0.89, "0 to 1.5 eV": 1.18}, "shares_at_the_fermi_level_percent": {"Sr 4d": 69, "Pt 5d": 1, "Ag 4d": 1, "the rest": 30}, "states_at_the_fermi_level_per_eV_per_atom_of_its_element": {"Sr 4d": 0.7, "Pt 5d": 0.057, "Ag 4d": 0.023}}, "ground_state": {"method": "r²SCAN", "program": "our DFT code", "energy_above_hull_meV_per_atom": 39, "magnetic_order": "none"}, "notes_on_the_results": {"notes": ["Within 1.5 eV of the Fermi level the density of states, per eV and atom and averaged over about 0.1 eV, is highest (1.44) at +1.00 eV. Within 1.5 eV of the Fermi level it is lowest (0.42) at −1.00 eV."]}, "run_times": {"this_property": ["Our DFT code, r²SCAN single point with density of states, 2 runs (11 atoms, 5×5×5 k-mesh, 810-point k-mesh for the density of states): 67 s each on 16 vCPUs (AMD EPYC).", "Of these, the runs added for the analysis of the shells (methods run: r²SCAN) used 18 vCPU-minutes.", "Of these, the runs added for the analysis of the Fermi level (methods run: r²SCAN) used 18 vCPU-minutes.", "A calculation may also rest on runs that weren't added for it."]}}